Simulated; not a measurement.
{"formula": "ZnC2O4·2H2O", "space_group": "C2/c", "property": "relaxed structure and formation energy", "method": {"name": "r²SCAN+rVV10", "program": "dft", "known_error": "On molecular and organic crystals with hydrogen in our tests, none with a Hubbard U, it put 14 formation energies 0.1 eV per atom below their measured enthalpies, and made volumes 5% too small, on average. Its competing phases and elements may have used one too. Put on one zero, their energies agreed within 0.13 meV per atom in nine of ten, but about one magnetic run in fifty ended in another state."}, "notes": ["A learned potential took the relaxation's first steps, and DFT finished it. No distortion of lower symmetry was looked for, except any that an order of spins or orbitals brings, so the crystal may be unstable against one.", "The hull is built from a list of measured and predicted phases of these elements, in the same method. Most of those were relaxed by a learned potential and then loosely by DFT, which in a few left the potential's cell as it was.", "The formation energy leaves out zero-point energy, which matters with so much hydrogen.", "A label such as H1 counts that element's sites, in the structure's order.", "The formation energy is relative to hcp Zn, H₂ molecules, graphite and O₂ molecules.", "Our list of phases has no other structure of this formula, so none was compared.", "The gap in r²SCAN+rVV10 is typically 20 to 30% too narrow, by our tests."], "caution": "Some of these results are doubtful; see the notes after them.", "structure": {"cell": {"a": 11.032, "b": 5.413, "c": 9.4, "beta": 124.39}, "sites": [["Zn", "4e", 0, 0.0595, 0.25], ["H", "8f", 0.1687, 0.1533, 0.1446], ["H", "8f", 0.2309, 0.378, 0.6525], ["C", "8f", 0.0511, 0.4388, 0.8502], ["O", "8f", 0.0886, 0.2325, 0.9233], ["O", "8f", 0.0884, 0.3548, 0.4242], ["O", "8f", 0.1854, 0.052, 0.2404]], "relaxed_in": "r²SCAN+rVV10", "before_relaxation": {"source": "a measured one from the Crystallography Open Database", "space_group": "C2/c", "cell": {"a": 11.786, "b": 5.396, "c": 9.712, "beta": 126.22}, "sites": [["Zn", "4e", 0, 0.0725, 0.25], ["H", "8f", 0.163, 0.144, 0.148], ["H", "8f", 0.241, 0.379, 0.655], ["C", "8f", 0.0513, 0.4242, 0.8507], ["O", "8f", 0.0868, 0.22, 0.9213], ["O", "8f", 0.0869, 0.3678, 0.4219], ["O", "8f", 0.1759, 0.0635, 0.243]]}}, "values": {"formation_energy_eV_per_atom": -1.241, "energy_above_hull_meV_per_atom": 36, "cohesive_energy_eV_per_atom": 4.59, "band_gap_eV": 3.51, "gap_is_direct": false, "least_direct_gap_eV": 3.54, "density_g_per_cm3": 2.72, "volume_Å3_per_atom": 8.91, "magnetic_order": "none", "dimensions_of_bonding": 1, "is_polar": false, "nearest_neighbours_Å": {"H–O": 0.98, "C–O": 1.25, "Zn–O": 2.08}, "neighbours": {"Zn": "6 O (2 at 2.08, 2 at 2.09 and 2 at 2.10 Å) [ZnO₆ octahedron, angles 80 to 99°]", "H1 and H2": "1 O at 0.98 Å, facing 1 O at 1.79 to 1.81 Å (O–H···O 156 to 158°)", "C": "2 O at 1.25 and 1.26 Å (126° apart) and 1 C at 1.56 Å", "O1 and O2": "1 C at 1.25 to 1.26 Å and 1 Zn at 2.08 to 2.09 Å (C–O–Zn 113°)", "O3": "2 H at 0.98 Å (108° apart) and 1 Zn at 2.10 Å"}, "lowest_mixture_of_other_formulas": [{"formula": "H2O", "space_group": "R-3", "share_of_atoms": 0.462, "formation_energy_eV_per_atom": -1.067, "structure_is_from": "the Materials Project"}, {"formula": "ZnCO3", "space_group": "R-3c", "share_of_atoms": 0.385, "formation_energy_eV_per_atom": -1.623, "structure_is_from": "the Materials Project"}, {"formula": "CO2", "space_group": "Pa-3", "share_of_atoms": 0.115, "formation_energy_eV_per_atom": -1.384, "structure_is_from": "the Materials Project"}, {"formula": "C", "share_of_atoms": 0.038}], "energy_above_that_mixture_meV_per_atom": 36}, "measured": ["Measured at an unlisted temperature: a = 11.786 Å, b = 5.396 Å, c = 9.712 Å and β = 126.22° (Zhang et al., Dalton Transactions, 2015; COD 7036496). The relaxed volume is 7.0% smaller. In the measured cell, the relaxed fractional coordinates put every atom within 0.15 Å of its measured place.", "Measured: volume 9.58 Å³/atom (293 K, diffraction)."], "notes_on_the_results": {"notes": ["Its volume ends 7% smaller and its cell's a ends 6% shorter than in the measured structure from which it began. The calculation leaves out thermal and zero-point expansion.", "The strongest bonds, judged by their lengths, form chains, and the shortest contact between those is H–O at 1.79 Å. Between atoms other than H it is O–O at 2.72 Å.", "No moments survive from a start with parallel spins.", "The band gap is indirect, from the zone-boundary point k = (1, 0, 0) to Γ. The least direct gap lies at Γ. Here k is in the reciprocal axes of the conventional cell."]}, "run_times": {"relaxation_and_ground_state": ["r²SCAN+rVV10 single point (26 atoms, 45 k-points, spin-polarised): 8 s on 16 vCPUs (AMD EPYC).", "r²SCAN+rVV10 relaxation, 3 runs (26 atoms): from 7 s (48 k-points, 2 steps) to 15 s (196 k-points, 2 steps) on 16 vCPUs (AMD EPYC), summing to 34 s.", "r²SCAN+rVV10 single point with band energies, 2 runs (26 atoms, 48 k-points): 6 s (bands at 15 k-points) and 9 s (bands at 88 k-points) on 16 vCPUs (AMD EPYC).", "Together these used 15 vCPU-minutes."]}}